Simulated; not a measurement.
{"material": "amorphous La₃₉Al₃₁Hf₃₀ oxide", "family": "amorphous high-κ oxides", "design": {"base": "La", "second": "Hf", "second_percent": 30, "third": "Al", "third_percent": 31, "fourth": null, "fourth_percent": 0, "nitrogen": 0}, "nominal_atomic_percent": {"Al": 11.7, "Hf": 11.32, "La": 14.72, "O": 62.26}, "method": "The learned potential PET-MAD-S 1.6 cooled 6 melts of about 98 atoms (starting temperature 4000 to 4500 K) at 88 to 99 K/ps, with its pressure corrected to DFT's, to 45% of their starting temperature, and then to 300 K in a few ps. r²SCAN+rVV10 then relaxed each glass's atoms and volume at 0 K. Springs kept the hot anions from pairing. So fast a quench leaves more disorder than a real glass has, and the composition may really crystallise or unmix. VASP then calculated the cells in r²SCAN+rVV10 at one k-point, without spin. A cell counts as relaxed if no force is over 0.15 eV/Å. A learned potential proposes how the ions follow a strain or a field, and directions in which it slides are pinned. That can leave one cell's modulus a fifth too high. The moduli are Voigt's averages, an upper bound. Neighbours are counted within 1.32 times the cation's usual distance to its three nearest anions, and their means are over the cations. The mean bond length averages each kind of bond's median. The formation energy is from the elements' crystals and molecules, whose runs had their own cutoff and k-meshes, with no correction. The electrons' responses are plain r²SCAN's. The spectrum is of independent electrons on a finer mesh, with the empty bands raised by HSE06's shift. Tauc's line is fitted where α is 30,000 to 200,000 per cm, and no gap is given where it ends well below the cells' lowest transitions. The index is at 633 nm, from ε∞ in a finite field, with that spectrum's dispersion.", "check_against_measurements": {"summary": "Against measurements on dense films and bulk glasses of oxides and oxynitrides, this method's mean error, and its root-mean-square error in a change, were: density 1% low and 5% (45 cases); Young's modulus 18% low and 21% (29 cases); index 1% high and 3% (34 cases); dielectric constant κ 3% low and 37% (76 cases); Tauc gap 13% low and 23% (31 cases, and 1 with no value). Over amorphous materials of all sorts, they were 1% high and 2% for 50 bond lengths, and 1% high and 13% for 53 coordination numbers. No formation energy or thermal conductivity was compared.", "properties": {"density": {"bar": "met", "least_change_taken_as_resolved": "12%"}, "Young's modulus": {"bar": "missed, with an error in a change of 21% (23% among films), against a bar of 11% and 64% for predicting no change", "least_change_taken_as_resolved": "26%"}, "refractive index": {"bar": "missed, with an error in a change of 4.1% among films, against a bar of 3.5% and 19% for predicting no change", "least_change_taken_as_resolved": "7%"}, "dielectric constant κ": {"bar": "missed, with an error in a change of 37% (45% among films), against a bar of 15% and 90% for predicting no change", "least_change_taken_as_resolved": "57%"}, "Tauc gap": {"bar": "missed, with an error in a change of 23%, against a bar of 9% and 39% for predicting no change", "least_change_taken_as_resolved": "26%"}, "mean bond length": {"bar": "missed, with an error in a change of 2.7% among films, against a bar of 2% and 22% for predicting no change", "least_change_taken_as_resolved": "4%"}, "mean coordination number": {"bar": "missed, with an error in a change of 13% (15% among films), against a bar of 10% and 69% for predicting no change", "least_change_taken_as_resolved": "17%"}}}, "known_limit": "In the comparison with measurements, five of nine films with much La or Zr had a calculated κ of 1.6 to 1.8 times the measured one, though two of LaLuO₃ had a third too little. So a rise in κ that comes from adding either may not be real.", "density_g_per_cm3": {"mean": 6.474, "standard_error": 0.046, "cells": 6}, "youngs_modulus_gpa": {"mean": 111.989, "standard_error": 6.038, "cells": 6}, "refractive_index": {"mean": 1.962, "standard_error": 0.007, "cells": 4}, "static_dielectric_constant": {"mean": 17.571, "standard_error": 0.17, "cells": 4}, "tauc_gap_ev": {"mean": 5.632, "standard_error": 0.047, "cells": 4}, "mean_coordination": {"mean": 5.96, "standard_error": 0.052, "cells": 6}, "mean_bond_length_angstrom": {"mean": 2.217, "standard_error": 0.005, "cells": 6}, "formation_energy_ev_per_atom": {"mean": -3.612, "standard_error": 0.012, "cells": 6}, "reuss_lower_bound_on_youngs_modulus_gpa": 102.841, "neighbours": {"Al": {"O": {"number": 4.319, "median_distance_angstrom": 1.784}}, "Hf": {"O": {"number": 6.06, "median_distance_angstrom": 2.094}}, "La": {"O": {"number": 7.184, "median_distance_angstrom": 2.503}}, "O": {"Al": {"number": 0.81, "median_distance_angstrom": 1.784}, "Hf": {"number": 1.103, "median_distance_angstrom": 2.094}, "La": {"number": 1.698, "median_distance_angstrom": 2.503}}}, "spectrum": {"note": "Near and below the gap it includes the defect states that so fast a quench leaves.", "photon_energy_ev": [4.6, 5.1, 5.6, 6.1, 6.6, 7.1, 7.6, 8.1, 8.6], "epsilon_2": [0.0, 0.002, 0.032, 0.295, 1.094, 2.513, 3.558, 4.056, 4.33]}, "notes_on_the_results": {"remarks": ["HSE06's highest filled and lowest empty levels at Γ, which may be a defect's, lie 5.06, 5.53, 4.99, 5.51 eV apart in the cells. It puts the six levels on each side of the gap 1.18 eV further apart, on average, than r²SCAN does.", "Tauc's line is fitted to the cells' mean r²SCAN spectrum of independent electrons, raised by that much, where α is 30,000 to 200,000 cm⁻¹. α first reaches 10,000 cm⁻¹ at 5.80 eV and 100,000 cm⁻¹ at 6.45 eV.", "The cells' own indices are 1.963, 1.951, 1.953, 1.981, and those cells' mean density is 6.483 g/cm³."]}, "run_times": ["melt and quench on the learned potential PET-MAD-S 1.6 (with VASP's single points, to correct its pressure), 6 runs (98 to 101 atoms): 5,148 to 9,460 s each on 4 vCPUs (AMD EPYC).", "r²SCAN+rVV10 relaxation in VASP, 6 runs (98 to 101 atoms): 529 to 2,645 s each on 16 vCPUs (AMD EPYC).", "r²SCAN response to a field in VASP, 4 runs (98 to 101 atoms): 1,614 to 2,492 s each on 16 vCPUs (AMD EPYC, Intel Xeon).", "r²SCAN+rVV10 force constants in VASP, 4 runs (98 to 101 atoms): 1,047 to 2,842 s each on 16 vCPUs (AMD EPYC, Intel Xeon).", "r²SCAN+rVV10 elastic constants in VASP, 6 runs (98 to 101 atoms): 1,766 to 3,369 s each on 16 vCPUs (AMD EPYC).", "HSE06 levels in VASP, 4 runs (98 to 101 atoms): 410 to 474 s each on 16 vCPUs (AMD EPYC).", "r²SCAN optical spectrum in VASP, 4 runs (98 to 101 atoms): 899 to 1,871 s each on 16 vCPUs (AMD EPYC)."]}